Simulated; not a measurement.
{"formula": "Sm2Ti2O5S2", "space_group": "I4/mmm", "property": "point defect", "of": {"defect": "F on O's site", "site": ["O", "8g", 0, 0.5, 0.0972]}, "method": {"name": "r²SCAN supercell at one k-point, searched from several starting structures in PBEsol, corrected for its size, and set against HSE06's band edges", "program": "VASP 6.6.1, with our DFT code for the band edges and the permittivity, and pydefect 0.10.1 for the correction"}, "notes": ["Aligned by the mean electrostatic potential, HSE06's valence-band top lies 0.36 eV below r²SCAN's, and its conduction-band bottom 0.46 eV above r²SCAN's, whose gap is 1.15 eV with the supercell's settings. The 4f electrons of Sm are held in the core, so any band edge, level or trapping that they would bring is left out. Unless it is said below, a deep level stays put while those edges move, so its depth changes by that edge's shift.", "The competing phases have Sm only as trivalent, so a real phase with another valence could raise the defect's least cost.", "Only the nearest neighbours are listed, so longer bonds may be left out.", "The remaining notes are on the crystal's structure and ground state.", "Sm is calculated as trivalent, with its 4f electrons held in the core, so their moment and levels are left out. Its PAW file is pslibrary's, regenerated with an added f projector that was set by agreement with VASP.", "Sm's empty 4f level may really lie below the conduction band, and narrow the gap.", "The gap in r²SCAN is typically 20 to 30% too narrow, by our tests."], "caution": "Some of these results are doubtful; see the notes after them.", "structure": {"cell": {"a": 3.816, "c": 23.136}, "sites": [["Sm", "4e", 0, 0, 0.3344], ["Ti", "4e", 0, 0, 0.0776], ["O", "2a", 0, 0, 0], ["O", "8g", 0, 0.5, 0.0972], ["S", "4e", 0, 0, 0.2038]], "relaxed_in": "r²SCAN", "starting_structure": "a measured one from the Crystallography Open Database"}, "values": {"host_band_gap_eV": 1.98, "stable_charges": [1, 0], "further_charges_may_be_stable": true, "transition_levels": [{"charges": "+1/0", "above_valence_band_eV": null, "below_conduction_band_eV": null}], "formation_energy_with_fermi_level_at_valence_band_top_eV": {"+1": -1.32, "0": null}, "formation_energy_with_fermi_level_in_mid_gap_eV": -0.33, "growth_for_these_energies": {"favours_the_defect": "most", "chemical_potentials_from_elements_at_0_K_eV": {"F": -4.88, "O": -4.37}, "in_equilibrium_with": ["solid SmF₃ from the Materials Project", "solid TiS from the Materials Project", "solid SmSF from the Materials Project", "solid Sm₃Ti₄O₁₂ (structure by analogy)"]}, "unpaired_electrons": {"+1": 0, "0": 1}}, "ground_state": {"method": "r²SCAN", "program": "our DFT code", "energy_above_hull_meV_per_atom": 0, "magnetic_order_without_4f_moments": "none"}, "notes_on_the_results": {"notes": ["Charges from +1 to −1 were calculated, in a supercell of 99 atoms whose images lie 11.4 Å apart. There, at one mean-value k-point, away from Γ, VASP relaxed ten defect structures with PBEsol, and then, with r²SCAN, the best at each charge that the defect held. A relaxation stops, often at its first step in the second functional, once it is predicted to gain under 4 meV more in the first or 8 meV in the second, and that gain is counted. One that runs out of steps may have up to 50 meV left. The size correction (after Kumagai and Oba) uses a static permittivity of 24 to 59 by axis. Of two sites it is on the one that is lowest at a charge of +1, by 0.21 eV in PBEsol. Its other charges were started only there, and on another site its levels may differ.", "It isn't known whether the defect can turn negative.", "At a charge of +1, it has 2 Ti at 2.09 Å and 2 Sm at 2.57 Å, where O had 2 Ti at 1.96 Å and 2 Sm at 2.48 Å. At a charge of 0 the defect has the localised electron. 26% of its orbital is on one Ti, with 54% in all on five more Ti, up to 5.3 Å away. The first Ti's 4 bonds to O, of 1.79 to 1.95 Å, lengthen by 0.03 Å, its bond to F, of 2.09 Å, shortens by 0.04 Å, and its bond to S, of 2.88 Å, shortens by 0.03 Å.", "The following capture's numbers are only for information, and aren't settled, since the energy of one of its two charges isn't. At a charge of 0 the defect can capture a hole from the valence-band top, which frees 1.82 eV. The atoms then move, by 0.9 amu^½ Å in mass-weighted distance, and give 0.40 eV to phonons, so the emission peaks at 1.42 eV. Of that relaxation, 0.23 eV is the correction for the cell's size, mostly for the ions' polarisation beyond it. The motion and its forces are only those within the cell. By the forces that set off that motion, the phonons' mean energy is 80 meV, and so the Huang–Rhys factor is 5.0. That makes the band 0.42 eV wide at half its height in the cold, and 0.44 eV at 300 K. The two states' parabolas cross 1.3 eV up, which is the classical barrier to capture without light. Any error in HSE06's gap passes into these energies.", "At a charge of −1 the extra electrons spread widely from each of the search's usual starting structures that settled in PBEsol, whose conduction band lies too low. So three distorted starting structures were relaxed again at a k-point where that band lies 0.45 eV higher. None gave a settled structure with those electrons localised in the gap. A DX centre isn't ruled out.", "At a charge of 0 the electron is loosely trapped. In our tests such ones came out up to 1.1 eV deeper than in HSE06, so that charge's energy and levels aren't settled.", "These numbers aren't settled, and are only for information. With the Fermi level at the valence-band top, the formation energy came out at 0.49 eV at a charge of 0. A localised carrier's energy is from an orbital of the distorted cell without it, and moves with its band edge from r²SCAN to HSE06. Counted from the valence-band top, the runs put the level (+1/0) at 1.82 eV.", "F₂ and O₂ are taken as no richer than at 1000 K and 1 bar, and all else is at 0 K. With the Fermi level less than 1.32 eV above the valence-band top its energy is below zero, so it would form until it had pushed the Fermi level back."], "on_the_method": {"known_error": "Twenty donors' levels were 0.15 eV from measured ones on average, but the seven deeper than 0.1 eV were 0.4 off and the worst 1.4; formation energies were 0.5 eV off for Schottky and Frenkel pairs, nearly all in halides, and a like calculation of neutral oxygen vacancies was 0.8 eV off."}}, "run_times": {"this_property": ["Our DFT code, r²SCAN single point (11 atoms, 49 k-points): 6 s on 4 vCPUs (AMD EPYC).", "Our DFT code, HSE06 single point with band energies (11 atoms, 147 k-points, bands at 1 k-point): 1.9 min on 16 vCPUs (AMD EPYC).", "Our DFT code, r²SCAN single point with band energies (11 atoms, 144 k-points, bands at 4 k-points): 11 s on 4 vCPUs (AMD EPYC).", "Our DFT code, r²SCAN DFPT Γ-point phonons, permittivity and Born charges with their ground state (11 atoms, 128 k-points, 512-point k-mesh for the field's response in a reduced basis, 1,536-point k-mesh for the sum of the electric susceptibility): 7.8 min on 16 vCPUs (AMD EPYC).", "pydefect, finite-size charge corrections, 12 runs: 2 s each on 4 vCPUs (Intel Xeon), summing to 24 s.", "Its runs, timed or not, include those on the perfect crystal, and any on an element, but not those behind its hull of competing phases."]}}